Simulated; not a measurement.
{"formula": "BaGaAlTe4", "space_group": "P4/nbm", "property": "point defect", "of": {"defect": "Ba vacancy"}, "method": {"name": "r²SCAN+rVV10 supercell at one k-point, searched from several starting structures in PBEsol, corrected for its size, and set against HSE06's band edges", "program": "VASP 6.6.1, with our DFT code for the band edges and the permittivity, and pydefect 0.10.1 for the correction"}, "notes": ["Charges from +2 to −2 were calculated, in a supercell of 56 atoms whose images lie 13.4 Å apart. There, at one mean-value k-point, away from Γ, VASP relaxed 24 defect structures with PBEsol, and then, with r²SCAN+rVV10, the best at each charge that the defect held. A relaxation stops, often at its first step in the second functional, once it is predicted to gain under 4 meV more in the first or 8 meV in the second, and that gain is counted. One that runs out of steps may have up to 50 meV left. The size correction (after Kumagai and Oba) uses a static permittivity of 9.3 to 11.8 by axis.", "Only the nearest neighbours are listed, so longer bonds may be left out.", "The remaining notes are on the crystal's structure and ground state.", "The gap in r²SCAN+rVV10 is typically 20 to 30% too narrow, by our tests.", "With spin–orbit coupling a gap in r²SCAN+rVV10 is usually too narrow, so it needn't be nearer the real one than the gap without."], "caution": "Some of these results are doubtful; see the notes after them.", "structure": {"origin_choice": 2, "cell": {"a": 8.511, "c": 6.724}, "sites": [["Ba", "2a", 0.25, 0.25, 0], ["Ga", "2c", 0.75, 0.25, 0], ["Al", "2d", 0.75, 0.25, 0.5], ["Te", "8m", 0.0812, 0.9188, 0.2525]], "relaxed_in": "r²SCAN+rVV10", "starting_structure": "a calculated one, made by putting other elements into a structure from the Materials Project or the Crystallography Open Database and relaxing it with the learned potential PET-OMat"}, "values": {"stable_charges": null, "transition_levels": null, "formation_energy_with_fermi_level_at_valence_band_top_eV": null, "formation_energy_with_fermi_level_in_mid_gap_eV": null}, "ground_state": {"method": "r²SCAN+rVV10", "program": "our DFT code", "energy_above_hull_meV_per_atom": 0, "magnetic_order": "none"}, "notes_on_the_results": {"notes": ["The band edges are HSE06's, by our DFT code, 1.7 eV apart. Aligned by the mean electrostatic potential, HSE06's valence-band top lies 0.20 eV below r²SCAN+rVV10's, and its conduction-band bottom 0.17 eV above r²SCAN+rVV10's, whose gap is 1.29 eV with the supercell's settings. These values leave out spin–orbit coupling, which narrows the ground state's gap by 0.25 eV. Unless it is said below, a deep level stays put while those edges move, so its depth changes by that edge's shift.", "The defect's levels aren't settled, since at a charge of +2 the whole cell rearranged. Started from the same rearrangement, the perfect supercell gains nothing that matters in PBEsol, so the rearrangement is the defect's own, and reaches too far for this cell.", "The study goes on without counting those runs of the defect, so none of the numbers below is settled. As the Fermi level rises through the gap, the defect's charge goes from 0 to −1, then −2. (0/−1) isn't settled: it comes out 0.26 eV above the valence-band top and 1.41 eV below the conduction-band bottom, but would move towards the trapped hole's level by as much as that one is too deep. The crossing (0/−2) doesn't depend on that, and lies 0.43 eV above the valence-band top. (−1/−2) lies 0.60 eV above the valence-band top and 1.07 eV below the conduction-band bottom: its hole traps itself on a single Te (one with 1 Al, 1 Ba and 1 Ga neighbours), though it is at the point of spreading. That comes from the closed shell's own orbital, counted from the band edge, which avoids the self-interaction that spreads such a carrier. This level moves with that edge, so HSE06's shift is no part of its depth. In our tests a carrier that spreads this far over its neighbours came out 0.2 to 0.3 eV too deep in a cell of the usual size.", "At a charge of −2, its 8 nearest Te (at first 3.59 Å away) move about 0.05 Å inwards, and its 4 nearest Ga (at first 4.26 Å away) move about 0.05 Å inwards. At a charge of 0, one Te atom nearby moves 1.6 Å towards the site, and then has 1 Al at 2.76 Å, 1 Ga at 2.77 Å and 1 Te at 2.89 Å. At a charge of −1 the defect has the trapped hole. 52% of its orbital is on one Te, with 7% on another Te, 4.3 Å away. The first Te's bond to Al, of 2.60 Å, lengthens by 0.06 Å, its bond to Ga, of 2.62 Å, lengthens by 0.06 Å, and its bond to Ba, of 3.59 Å, lengthens by 0.21 Å.", "Formation energy, not settled: 1.45 eV with the Fermi level in mid-gap (2.27 eV at the valence-band top and −0.21 eV at the conduction-band bottom), under the conditions of growth that favour the defect most, with a chemical potential, counted from the element at 0 K, of −4.57 eV for Ba, in equilibrium with solid BaAl₂Te₄ from the Materials Project, solid Ga₂Te₅ from the Materials Project and solid Ga₂Te₃ from the Materials Project. Under the conditions that favour it least, it costs 0.98 eV more. Where the energy is below zero, the defect would form until it had moved the Fermi level.", "At a charge of −1 the defect can capture an electron from the conduction-band bottom, which frees 1.07 eV. Its luminescence isn't settled, since its levels aren't, so these numbers are only for information. The atoms then move, by 4.9 amu^½ Å in mass-weighted distance, and give 0.37 eV to phonons, so the emission peaks at 0.70 eV. Of that relaxation, 0.08 eV is the correction for the cell's size, mostly for the ions' polarisation beyond it. The motion and its forces are only those within the cell. By the forces that set off that motion, the phonons' mean energy is 22 meV, and so the Huang–Rhys factor is 17. That makes the band 0.21 eV wide at half its height in the cold, and 0.33 eV at 300 K. The two states' parabolas cross 0.33 eV up, which is the classical barrier to capture without light. Any error in HSE06's gap passes into these energies.", "At a charge of +2 at least one starting structure didn't settle, or rearranged the whole cell, and is left out. At a charge of 0 or above, the vacancy's holes can bond the anions around it in many ways. So further starting structures brought those anions together, or moved one towards the empty site. The most promising new structures, if any, were also relaxed in r²SCAN+rVV10, and count where it finds them clearly lower. A still lower one isn't ruled out.", "These further numbers aren't settled. A state at a charge of +2 isn't counted, since the whole cell rearranged. If it is counted, then by r²SCAN+rVV10's own states, at +2, 0, −1 and −2, without the trapped one, (+2/0) lies 0.14 eV above the valence-band top."], "on_the_method": {"known_error": "This sort of defect wasn't checked systematically, but donors' levels deeper than 0.1 eV were 0.4 eV from measured ones on average, and anion vacancies' 0.6 eV; formation energies were 0.5 eV off for Schottky and Frenkel pairs, nearly all in halides, and a like calculation of neutral oxygen vacancies was 0.8 eV off."}}, "run_times": {"this_property": ["Our DFT code, r²SCAN single point, 2 runs (14 atoms): 13 s (24 k-points) and 21 s (72 k-points) on 4 vCPUs (AMD EPYC).", "Our DFT code, r²SCAN single point with band energies (14 atoms, 24 k-points, bands at 34 k-points): 16 s on 16 vCPUs (AMD EPYC).", "Our DFT code, r²SCAN single point with band energies, 2 runs (14 atoms, 24 k-points): 19 s (bands at 11 k-points) and 19 s (bands at 8 k-points) on 4 vCPUs (AMD EPYC).", "Our DFT code, HSE06 single point with band energies (14 atoms, 36 k-points, bands at 1 k-point): 3.0 min on 16 vCPUs (AMD EPYC).", "Our DFT code, r²SCAN single point with band energies (14 atoms, 54 k-points, bands at 4 k-points): 16 s on 4 vCPUs (AMD EPYC).", "Our DFT code, r²SCAN DFPT Γ-point phonons, permittivity and Born charges with their ground state (14 atoms, 54 k-points, further k-points of its own for the field's response): 78 s on 16 vCPUs (AMD EPYC).", "pydefect, finite-size charge corrections, 24 runs: 2 to 3 s each on 4 vCPUs, summing to 52 s.", "Its runs, timed or not, include those on the perfect crystal, and any on an element, but not those behind its hull of competing phases."]}}